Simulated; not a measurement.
{"formula": "Gd2Ni12As7", "space_group": "P-6", "property": "magnetic moments under pressure", "method": {"name": "r²SCAN, from cells of slightly less and more volume with the shape and atoms relaxed, at 0 K", "program": "dft", "known_error": "In our tests of r²SCAN on three strongly magnetic metals, the net moment's fall with pressure was within 12% of the measured one in two of them, but three times too small in YFe₂, and in 29 crystals whose d ln m/d ln V was 1 or more, another meta-GGA found no magnetic order in half, and typically differed by a factor of two in the rest."}, "notes": ["The remaining notes are on the crystal's structure and ground state.", "r²SCAN can choose the wrong magnetic order in a metal."], "caution": "The crystal's structure or ground state is in some doubt; see the notes after the results.", "values": {"log_moment_slope_with_log_volume": 0.02, "hydrostatic_bulk_modulus_GPa": 157}, "structure": {"cell": {"a": 9.299, "c": 3.827}, "sites": [["Gd", "1a", 0, 0, 0], ["Gd", "1d", "1/3", "2/3", 0.5], ["Ni", "3j", 0.1027, 0.3912, 0], ["Ni", "3j", 0.3882, 0.2049, 0], ["Ni", "3k", 0.0426, 0.7585, 0.5], ["Ni", "3k", 0.554, 0.1251, 0.5], ["As", "1e", "2/3", "1/3", 0], ["As", "3j", 0.0702, 0.6235, 0], ["As", "3k", 0.2626, 0.0352, 0.5]], "relaxed_in": "r²SCAN", "starting_structure": "a calculated one from the Open Quantum Materials Database"}, "ground_state": {"method": "r²SCAN", "program": "dft", "energy_above_hull_meV_per_atom": 0, "magnetic_order": "ferrimagnetic", "kind_of_order_is_decided_in_this_method": false}, "notes_on_the_results": {"notes": ["With 2% less and more volume (steps of 0.02 in ln V), and the shape and atoms relaxed, in the same magnetic order, the pressure changes by +3.30 and −2.99 GPa, which is a bulk modulus of 157 GPa. Each 1% of volume changes a by 0.31% and c by 0.37%.", "The integral of the spin density's size, which is 0.71 μB per atom, changes by −0.03% when squeezed and by +0.03% when stretched, so d ln m/d ln V is 0.02. The net moment changes by +0.009 and −0.009 μB per formula unit.", "The remaining notes are on the crystal's structure and ground state.", "The magnetic order is undecided, since the lowest states are too close to rank with confidence. Its opposed Gd moments are equal, as in an antiferromagnet, and it counts as ferrimagnetic only because no symmetry relates their sites."]}, "run_times": {"this_property": ["r²SCAN relaxation in a fixed cell, 5 runs (21 atoms, 351 k-points, spin-polarised): from 58 s (3 steps) to 3.0 min (4 steps) on 16 vCPUs, summing to 7.1 min."]}}